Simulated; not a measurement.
{"material": "amorphous Hf₀.₇Ta₀.₃O₂.₁₅ on Ge", "family": "amorphous insulators on silicon, germanium and other cubic channels", "design": {"channel": "Ge", "host": "Hf", "guest": "Ta", "share": 0.3, "nitrogen": 0}, "what": "one periodic stack of amorphous Hf₀.₇Ta₀.₃O₂.₁₅ and Ge(001), with two interfaces", "formula": "Hf28Ta12Ge88O102", "method": "A stack is periodic, with two abrupt interfaces on Ge(001), and has no native oxide, interlayer, hydrogen or fixed charge. The insulator has just enough extra anions to take the electrons of the faces' cut bonds. The insulator was melted and quenched between the faces by the learned potential PET-MAD, with every mass set to 25 u, under restraints that keep the channel whole, its back bonds free of anions, the anions apart and the film unpolarised. Then r²SCAN relaxed it for up to about eight steps at one k-point, with the channel's inner planes held, and lined up the two sides by the potentials at their atoms. The insulator's edges are medians over 6 cells of the glass alone, which PET-MAD quenched and r²SCAN relaxed. They are from PBE0 with 1/ε∞ of exact exchange, in one snapshot of PET-MAD's zero-point and 300 K vibrations. The channel's edges are HSE06's at r²SCAN's lattice, with the valence edge raised as spin–orbit coupling raises r²SCAN's. The code is our DFT code, but for the channel's lattice and spin–orbit shift and the glass's ε∞, which are VASP's.", "check_against_measurements": {"summary": "This method failed its check, against internal photoemission from one group on 12 channels and photoemission from seven groups on silicon. Between channels, a change in the insulator's conduction edge over the channel's valence edge was 0.68 eV off (root mean square), where 0.5 was allowed and predicting no change gives 0.70. A change of insulator was 0.69 eV off for electrons, against 0.64, and 0.87 for holes, against 0.92. Without silica, both were about twice as far off as predicting no change. Against internal photoemission, the conduction edges of insulators other than silica lay 0.5 eV too low on silicon, on average, and 0.5 eV too high on germanium. Barriers for holes were 0.7 eV too high on average, and Al₂O₃'s and HfO₂'s on silicon 0.9 to 2.3 eV too high. Nine of the alloy channels weren't compared, SiGe among them. The channel's gap, which the barrier for electrons subtracts, is unchecked, as are the density, the permittivity and the bonds.", "properties": {}}, "caveats": ["The potential feels no long-range field, and it sets where the ions near the interface end up, and so the interface's dipole. Melting eight pairs again in r²SCAN moved their mean barriers by up to 0.7 eV, and the standard errors leave that out.", "A stack has a gap if r²SCAN gives it over 0.3 eV at its one k-point. The others are averaged in, and the mean is unsound if they are the majority.", "By our own rule, a cell is partly crystallised if its cations' strongest Bragg peak is over half a perfect crystal's. Glassy ones have 0.15 to 0.4 of it, and some lie between.", "The hybrid's gaps of these glasses can miss those of real films by about 2 eV either way. Silica's is 9.9 eV against a measured 8.9 (Afanas'ev and Stesmans, 2000)."], "against_photoemission": "This very pair wasn't compared. In the check's HfO₂ on Ge, the insulator's conduction edge over the channel's valence edge is 0.52 eV above one group's measured value, and the barrier for holes is within 0.1 eV of what follows from that group's gap of the insulator. This design may miss by another amount.", "this_stack": {"electron_barrier_ev": 2.291, "hole_barrier_ev": 2.848, "r2scan_gap_at_one_k_point_ev": 0.903}, "mean_of_all_stacks": {"electron_barrier_ev": 2.142, "hole_barrier_ev": 2.997, "percent_with_a_gap": 100.0}, "partly_crystallised": false, "strongest_bragg_peak_of_the_cations": 0.226, "mean_atom_of_the_channel_faces": {"bonds_to_insulator_anions": 2.0, "bonds_to_insulator_cations": 0.0, "bonds_along_the_face": 0.0, "share_with_under_four_bonds": 0.0}, "largest_force_left_ev_angstrom": 0.162, "quench_ps": 13.8, "structure_from_learned_potential": {"lattice_angstrom": [[11.361, 0.0, 0.0], [0.0, 11.361, 0.0], [0.0, 0.0, 32.758]], "sites_fractional": [["Ge", 0.0158, 0.0294, 0.4314], ["Ge", 0.2247, 0.2227, 0.4234], ["Ge", 0.9786, 0.4697, 0.4424], ["Ge", 0.2871, 0.7697, 0.4353], ["Ge", 0.4949, 0.9777, 0.4318], ["Ge", 0.776, 0.2597, 0.4292], ["Ge", 0.5094, 0.5255, 0.4415], ["Ge", 0.7191, 0.7354, 0.4338], ["Ge", 0.1162, 0.3777, 0.39], ["Ge", 0.3789, 0.1158, 0.3887], ["Ge", 0.127, 0.8716, 0.3956], ["Ge", 0.3799, 0.6247, 0.3904], ["Ge", 0.619, 0.3771, 0.3964], ["Ge", 0.8826, 0.1289, 0.3838], ["Ge", 0.6231, 0.8687, 0.3857], ["Ge", 0.8744, 0.6219, 0.3976], ["Ge", 0.0026, 0.2555, 0.3436], ["Ge", 0.2478, 0.9931, 0.3476], ["Ge", 0.999, 0.7475, 0.3513], ["Ge", 0.2495, 0.5009, 0.3487], ["Ge", 0.5008, 0.2519, 0.3491], ["Ge", 0.7503, 0.9993, 0.3461], ["Ge", 0.4977, 0.7463, 0.3446], ["Ge", 0.7485, 0.4992, 0.3506], ["Ge", 0.125, 0.125, 0.3035], ["Ge", 0.375, 0.375, 0.3035], ["Ge", 0.125, 0.625, 0.3035], ["Ge", 0.375, 0.875, 0.3035], ["Ge", 0.625, 0.125, 0.3035], ["Ge", 0.875, 0.375, 0.3035], ["Ge", 0.625, 0.625, 0.3035], ["Ge", 0.875, 0.875, 0.3035], ["Ge", 0.0, 0.0, 0.2601], ["Ge", 0.25, 0.25, 0.2601], ["Ge", 0.0, 0.5, 0.2601], ["Ge", 0.25, 0.75, 0.2601], ["Ge", 0.5, 0.0, 0.2601], ["Ge", 0.75, 0.25, 0.2601], ["Ge", 0.5, 0.5, 0.2601], ["Ge", 0.75, 0.75, 0.2601], ["Ge", 0.125, 0.375, 0.2168], ["Ge", 0.375, 0.125, 0.2168], ["Ge", 0.125, 0.875, 0.2168], ["Ge", 0.375, 0.625, 0.2168], ["Ge", 0.625, 0.375, 0.2168], ["Ge", 0.875, 0.125, 0.2168], ["Ge", 0.625, 0.875, 0.2168], ["Ge", 0.875, 0.625, 0.2168], ["Ge", 0.0, 0.25, 0.1734], ["Ge", 0.25, 0.0, 0.1734], ["Ge", 0.0, 0.75, 0.1734], ["Ge", 0.25, 0.5, 0.1734], ["Ge", 0.5, 0.25, 0.1734], ["Ge", 0.75, 0.0, 0.1734], ["Ge", 0.5, 0.75, 0.1734], ["Ge", 0.75, 0.5, 0.1734], ["Ge", 0.125, 0.125, 0.1301], ["Ge", 0.375, 0.375, 0.1301], ["Ge", 0.125, 0.625, 0.1301], ["Ge", 0.375, 0.875, 0.1301], ["Ge", 0.625, 0.125, 0.1301], ["Ge", 0.875, 0.375, 0.1301], ["Ge", 0.625, 0.625, 0.1301], ["Ge", 0.875, 0.875, 0.1301], ["Ge", 0.0004, 0.0025, 0.0855], ["Ge", 0.2482, 0.2549, 0.0855], ["Ge", 0.9969, 0.5057, 0.0871], ["Ge", 0.2519, 0.7473, 0.0853], ["Ge", 0.5018, 0.9994, 0.088], ["Ge", 0.7502, 0.2474, 0.0856], ["Ge", 0.4989, 0.5001, 0.0828], ["Ge", 0.7504, 0.7504, 0.0846], ["Ge", 0.1188, 0.3832, 0.0438], ["Ge", 0.3809, 0.1282, 0.0462], ["Ge", 0.1277, 0.8786, 0.0436], ["Ge", 0.3708, 0.6246, 0.0375], ["Ge", 0.6277, 0.3707, 0.0404], ["Ge", 0.8785, 0.1263, 0.041], ["Ge", 0.6206, 0.875, 0.043], ["Ge", 0.8823, 0.6324, 0.0407], ["Ge", 0.9821, 0.2772, 0.9984], ["Ge", 0.2691, 0.9943, 0.0038], ["Ge", 0.0261, 0.7472, 0.9964], ["Ge", 0.2152, 0.5205, 0.9953], ["Ge", 0.5236, 0.216, 0.9979], ["Ge", 0.7376, 0.0108, 0.0007], ["Ge", 0.4728, 0.7817, 0.9979], ["Ge", 0.7718, 0.486, 0.0013], ["O", 0.7414, 0.0286, 0.5418], ["Hf", 0.8634, 0.1099, 0.5856], ["Ta", 0.3542, 0.2114, 0.6668], ["Hf", 0.3252, 0.9308, 0.6987], ["O", 0.2354, 0.1737, 0.6301], ["O", 0.2291, 0.0774, 0.9591], ["O", 0.3766, 0.5299, 0.7482], ["O", 0.9654, 0.8785, 0.7665], ["Hf", 0.1569, 0.5424, 0.8238], ["Hf", 0.3446, 0.6184, 0.5313], ["O", 0.4517, 0.5533, 0.5751], ["O", 0.2593, 0.2119, 0.538], ["O", 0.7483, 0.1573, 0.4682], ["O", 0.3119, 0.1125, 0.8024], ["O", 0.5328, 0.6877, 0.8675], ["Hf", 0.4895, 0.4348, 0.6162], ["O", 0.1998, 0.5667, 0.6362], ["O", 0.8124, 0.0804, 0.7616], ["O", 0.1134, 0.4105, 0.8679], ["O", 0.8957, 0.8275, 0.682], ["O", 0.3382, 0.7847, 0.5697], ["O", 0.6892, 0.1979, 0.8336], ["O", 0.282, 0.6808, 0.7065], ["O", 0.8682, 0.3116, 0.8877], ["O", 0.6344, 0.4594, 0.7636], ["O", 0.3092, 0.8352, 0.6436], ["Hf", 0.6976, 0.9033, 0.6377], ["O", 0.7838, 0.7214, 0.7375], ["O", 0.738, 0.7181, 0.9037], ["Hf", 0.277, 0.2377, 0.7639], ["O", 0.0138, 0.6501, 0.8357], ["O", 0.1576, 0.3939, 0.7814], ["Hf", 0.0009, 0.3852, 0.913], ["O", 0.2287, 0.6761, 0.792], ["Ta", 0.0048, 0.9409, 0.6513], ["O", 0.3254, 0.1119, 0.7155], ["Hf", 0.6181, 0.4161, 0.703], ["O", 0.3349, 0.4801, 0.8334], ["O", 0.5091, 0.6489, 0.7861], ["O", 0.9197, 0.7848, 0.8774], ["O", 0.1471, 0.8414, 0.8627], ["O", 0.6333, 0.0692, 0.6179], ["O", 0.7573, 0.5238, 0.7043], ["O", 0.6623, 0.4041, 0.6372], ["O", 0.4081, 0.8436, 0.8087], ["O", 0.5269, 0.7423, 0.9513], ["Hf", 0.8686, 0.1977, 0.7107], ["Ta", 0.0307, 0.3918, 0.7419], ["O", 0.3061, 0.3141, 0.4558], ["O", 0.3729, 0.8959, 0.982], ["O", 0.8366, 0.479, 0.8233], ["Ta", 0.7558, 0.997, 0.4861], ["O", 0.2586, 0.4583, 0.5347], ["O", 0.8701, 0.3629, 0.4536], ["O", 0.6881, 0.9531, 0.6932], ["O", 0.5177, 0.2687, 0.593], ["Hf", 0.2999, 0.4478, 0.8966], ["O", 0.3371, 0.3793, 0.6382], ["Hf", 0.3067, 0.507, 0.6903], ["O", 0.779, 0.9566, 0.953], ["O", 0.1015, 0.0038, 0.8109], ["O", 0.5181, 0.256, 0.6707], ["O", 0.279, 0.6922, 0.4809], ["Hf", 0.7396, 0.0428, 0.8172], ["Ta", 0.0895, 0.4976, 0.5479], ["O", 0.1702, 0.6451, 0.5547], ["O", 0.4901, 0.5107, 0.6747], ["Hf", 0.2077, 0.7246, 0.6115], ["Hf", 0.7834, 0.5646, 0.7705], ["Hf", 0.5826, 0.6057, 0.9185], ["Hf", 0.7825, 0.8864, 0.899], ["O", 0.9215, 0.9927, 0.4724], ["O", 0.9571, 0.5333, 0.755], ["O", 0.7167, 0.7202, 0.6429], ["Hf", 0.2774, 0.9558, 0.8241], ["O", 0.709, 0.2608, 0.6989], ["O", 0.5555, 0.8436, 0.607], ["O", 0.2383, 0.9159, 0.7561], ["O", 0.0072, 0.8091, 0.9482], ["O", 0.8327, 0.1804, 0.644], ["O", 0.1324, 0.4683, 0.7002], ["Hf", 0.0491, 0.4613, 0.644], ["O", 0.0331, 0.0718, 0.617], ["O", 0.0264, 0.4934, 0.4945], ["O", 0.9422, 0.0334, 0.7019], ["O", 0.8891, 0.3981, 0.9771], ["O", 0.5866, 0.9993, 0.4751], ["O", 0.4478, 0.4929, 0.9208], ["Hf", 0.0809, 0.7115, 0.9011], ["Hf", 0.0865, 0.0083, 0.7477], ["Hf", 0.0019, 0.8643, 0.8272], ["O", 0.7259, 0.5081, 0.8894], ["O", 0.7554, 0.8291, 0.4751], ["O", 0.4611, 0.1922, 0.9477], ["Hf", 0.3646, 0.3249, 0.5104], ["O", 0.9844, 0.1718, 0.5501], ["O", 0.5159, 0.2409, 0.5096], ["Ta", 0.8221, 0.6703, 0.681], ["O", 0.6159, 0.6353, 0.4555], ["O", 0.2899, 0.2659, 0.8917], ["O", 0.6524, 0.9272, 0.8607], ["O", 0.8534, 0.9448, 0.6138], ["Ta", 0.8368, 0.6184, 0.8669], ["O", 0.4068, 0.0283, 0.6492], ["O", 0.5705, 0.4202, 0.8414], ["O", 0.8944, 0.3077, 0.7578], ["O", 0.3842, 0.8838, 0.4512], ["O", 0.4451, 0.0288, 0.5618], ["O", 0.6768, 0.5522, 0.9684], ["O", 0.0669, 0.8178, 0.6195], ["O", 0.9518, 0.5937, 0.6609], ["O", 0.1321, 0.644, 0.9743], ["O", 0.1232, 0.1302, 0.4505], ["Ta", 0.6693, 0.2306, 0.6365], ["O", 0.4427, 0.4999, 0.4901], ["Ta", 0.416, 0.9157, 0.6018], ["O", 0.8762, 0.9814, 0.85], ["Hf", 0.5784, 0.1459, 0.5536], ["O", 0.9594, 0.5673, 0.9079], ["O", 0.4408, 0.8316, 0.7264], ["O", 0.9819, 0.5375, 0.5866], ["Hf", 0.5723, 0.7864, 0.8227], ["O", 0.6489, 0.1314, 0.9864], ["O", 0.2131, 0.6068, 0.8831], ["O", 0.3066, 0.3246, 0.7086], ["O", 0.2075, 0.4397, 0.9496], ["O", 0.3448, 0.0155, 0.8794], ["Hf", 0.8025, 0.9103, 0.7362], ["Hf", 0.7365, 0.3572, 0.8516], ["O", 0.7515, 0.6838, 0.8185], ["Ta", 0.3328, 0.1324, 0.9182], ["O", 0.1403, 0.9486, 0.6872], ["Hf", 0.1378, 0.1949, 0.5793], ["O", 0.4327, 0.3218, 0.777], ["O", 0.7324, 0.2336, 0.5781], ["O", 0.043, 0.2503, 0.9506], ["O", 0.6828, 0.9014, 0.7829], ["Ta", 0.4729, 0.4663, 0.7991], ["O", 0.1039, 0.364, 0.5898], ["Ta", 0.3608, 0.7075, 0.7577], ["O", 0.1037, 0.1882, 0.7452], ["O", 0.9755, 0.3315, 0.6845]]}, "structure_after_r2scan": {"lattice_angstrom": [[11.361, 0.0, 0.0], [0.0, 11.361, 0.0], [0.0, 0.0, 32.758]], "sites_fractional": [["Ge", 0.0128, 0.0315, 0.4316], ["Ge", 0.2259, 0.218, 0.4233], ["Ge", 0.9737, 0.47, 0.4414], ["Ge", 0.2846, 0.77, 0.4341], ["Ge", 0.4904, 0.9758, 0.4298], ["Ge", 0.7734, 0.2609, 0.4275], ["Ge", 0.5105, 0.5272, 0.4393], ["Ge", 0.7177, 0.7372, 0.4334], ["Ge", 0.1184, 0.3774, 0.3918], ["Ge", 0.3765, 0.114, 0.3871], ["Ge", 0.1231, 0.8721, 0.3963], ["Ge", 0.3789, 0.6265, 0.3897], ["Ge", 0.6166, 0.3763, 0.396], ["Ge", 0.8825, 0.1307, 0.3834], ["Ge", 0.6222, 0.8684, 0.3852], ["Ge", 0.8729, 0.6233, 0.3977], ["Ge", 0.0049, 0.2573, 0.3437], ["Ge", 0.2454, 0.9905, 0.347], ["Ge", 0.9984, 0.7476, 0.3505], ["Ge", 0.2488, 0.5004, 0.3481], ["Ge", 0.4995, 0.2512, 0.348], ["Ge", 0.7505, 0.9995, 0.3456], ["Ge", 0.4975, 0.746, 0.3438], ["Ge", 0.7477, 0.4989, 0.3503], ["Ge", 0.125, 0.125, 0.3035], ["Ge", 0.375, 0.375, 0.3035], ["Ge", 0.125, 0.625, 0.3035], ["Ge", 0.375, 0.875, 0.3035], ["Ge", 0.625, 0.125, 0.3035], ["Ge", 0.875, 0.375, 0.3035], ["Ge", 0.625, 0.625, 0.3035], ["Ge", 0.875, 0.875, 0.3035], ["Ge", 0.0, 0.0, 0.2601], ["Ge", 0.25, 0.25, 0.2601], ["Ge", 0.0, 0.5, 0.2601], ["Ge", 0.25, 0.75, 0.2601], ["Ge", 0.5, 0.0, 0.2601], ["Ge", 0.75, 0.25, 0.2601], ["Ge", 0.5, 0.5, 0.2601], ["Ge", 0.75, 0.75, 0.2601], ["Ge", 0.125, 0.375, 0.2168], ["Ge", 0.375, 0.125, 0.2168], ["Ge", 0.125, 0.875, 0.2168], ["Ge", 0.375, 0.625, 0.2168], ["Ge", 0.625, 0.375, 0.2168], ["Ge", 0.875, 0.125, 0.2168], ["Ge", 0.625, 0.875, 0.2168], ["Ge", 0.875, 0.625, 0.2168], ["Ge", 0.0, 0.25, 0.1734], ["Ge", 0.25, 0.0, 0.1734], ["Ge", 0.0, 0.75, 0.1734], ["Ge", 0.25, 0.5, 0.1734], ["Ge", 0.5, 0.25, 0.1734], ["Ge", 0.75, 0.0, 0.1734], ["Ge", 0.5, 0.75, 0.1734], ["Ge", 0.75, 0.5, 0.1734], ["Ge", 0.125, 0.125, 0.1301], ["Ge", 0.375, 0.375, 0.1301], ["Ge", 0.125, 0.625, 0.1301], ["Ge", 0.375, 0.875, 0.1301], ["Ge", 0.625, 0.125, 0.1301], ["Ge", 0.875, 0.375, 0.1301], ["Ge", 0.625, 0.625, 0.1301], ["Ge", 0.875, 0.875, 0.1301], ["Ge", 0.0002, 0.0034, 0.0868], ["Ge", 0.2478, 0.2544, 0.0864], ["Ge", 0.9962, 0.5046, 0.0878], ["Ge", 0.2539, 0.746, 0.0865], ["Ge", 0.5025, 0.9985, 0.088], ["Ge", 0.7496, 0.2469, 0.0856], ["Ge", 0.4996, 0.4993, 0.0838], ["Ge", 0.7492, 0.751, 0.0855], ["Ge", 0.1166, 0.3798, 0.0446], ["Ge", 0.3778, 0.1263, 0.0466], ["Ge", 0.1283, 0.878, 0.0463], ["Ge", 0.373, 0.6236, 0.0384], ["Ge", 0.6251, 0.3703, 0.0404], ["Ge", 0.8804, 0.1264, 0.0411], ["Ge", 0.6207, 0.8738, 0.0424], ["Ge", 0.8771, 0.629, 0.042], ["Ge", 0.9796, 0.2792, 0.9981], ["Ge", 0.2681, 0.9892, 0.0055], ["Ge", 0.0252, 0.7442, 0.002], ["Ge", 0.2147, 0.5184, 0.999], ["Ge", 0.5213, 0.2116, 0.9989], ["Ge", 0.7388, 0.0116, 0.002], ["Ge", 0.4731, 0.7784, 0.9983], ["Ge", 0.7672, 0.4861, 0.0014], ["O", 0.7362, 0.0337, 0.5419], ["Hf", 0.8597, 0.1068, 0.5878], ["Ta", 0.367, 0.2029, 0.6623], ["Hf", 0.3293, 0.9121, 0.696], ["O", 0.2374, 0.1662, 0.6301], ["O", 0.2261, 0.0702, 0.9605], ["O", 0.3934, 0.5229, 0.7533], ["O", 0.9574, 0.8624, 0.7674], ["Hf", 0.1606, 0.5584, 0.8273], ["Hf", 0.3442, 0.6102, 0.5283], ["O", 0.4442, 0.527, 0.5725], ["O", 0.2599, 0.2081, 0.5393], ["O", 0.7433, 0.1602, 0.4669], ["O", 0.3168, 0.0841, 0.8004], ["O", 0.5347, 0.6856, 0.8653], ["Hf", 0.4914, 0.424, 0.6172], ["O", 0.2082, 0.5633, 0.6383], ["O", 0.8312, 0.0823, 0.7631], ["O", 0.1165, 0.4137, 0.8705], ["O", 0.8986, 0.8179, 0.6821], ["O", 0.3443, 0.7692, 0.5673], ["O", 0.6951, 0.2047, 0.8291], ["O", 0.2985, 0.6716, 0.71], ["O", 0.8669, 0.3213, 0.8821], ["O", 0.6181, 0.4366, 0.7685], ["O", 0.3159, 0.8163, 0.6415], ["Hf", 0.7027, 0.8895, 0.6379], ["O", 0.7564, 0.7377, 0.7359], ["O", 0.7354, 0.7225, 0.9042], ["Hf", 0.278, 0.193, 0.757], ["O", 0.009, 0.655, 0.8342], ["O", 0.1139, 0.4456, 0.7827], ["Hf", 0.9955, 0.3871, 0.9116], ["O", 0.2506, 0.6801, 0.7957], ["Ta", 0.0058, 0.9297, 0.6501], ["O", 0.336, 0.0929, 0.7106], ["Hf", 0.6121, 0.3995, 0.7071], ["O", 0.3295, 0.4764, 0.8363], ["O", 0.5521, 0.6639, 0.7804], ["O", 0.9233, 0.7833, 0.8826], ["O", 0.1439, 0.8341, 0.8666], ["O", 0.6422, 0.0581, 0.6195], ["O", 0.7195, 0.535, 0.7078], ["O", 0.6584, 0.3851, 0.6402], ["O", 0.4177, 0.8372, 0.8072], ["O", 0.5234, 0.741, 0.9509], ["Hf", 0.8954, 0.1972, 0.7135], ["Ta", 0.0048, 0.4402, 0.7403], ["O", 0.3236, 0.2899, 0.4564], ["O", 0.3684, 0.8887, 0.9836], ["O", 0.8152, 0.5013, 0.8186], ["Ta", 0.7498, 0.0018, 0.4859], ["O", 0.2497, 0.4527, 0.5288], ["O", 0.8649, 0.3645, 0.4526], ["O", 0.6937, 0.9582, 0.6912], ["O", 0.4973, 0.2382, 0.6079], ["Hf", 0.2954, 0.4451, 0.8997], ["O", 0.3392, 0.3704, 0.64], ["Hf", 0.3116, 0.4978, 0.6941], ["O", 0.7771, 0.9621, 0.9533], ["O", 0.1071, 0.9764, 0.809], ["O", 0.5314, 0.2361, 0.6825], ["O", 0.278, 0.691, 0.4797], ["Hf", 0.7487, 0.0488, 0.8169], ["Ta", 0.0861, 0.4921, 0.5466], ["O", 0.1719, 0.6365, 0.553], ["O", 0.4887, 0.4971, 0.6752], ["Hf", 0.2088, 0.7137, 0.6091], ["Hf", 0.7281, 0.5924, 0.7718], ["Hf", 0.5794, 0.6053, 0.9172], ["Hf", 0.7847, 0.8897, 0.8998], ["O", 0.9162, 0.9975, 0.4723], ["O", 0.9084, 0.5711, 0.7462], ["O", 0.7216, 0.7093, 0.6451], ["Hf", 0.278, 0.9352, 0.8253], ["O", 0.732, 0.263, 0.7033], ["O", 0.5631, 0.8316, 0.6053], ["O", 0.245, 0.8942, 0.753], ["O", 0.0081, 0.8113, 0.9546], ["O", 0.8409, 0.1699, 0.6474], ["O", 0.136, 0.4743, 0.7021], ["Hf", 0.0568, 0.4583, 0.6438], ["O", 0.0361, 0.062, 0.6164], ["O", 0.016, 0.496, 0.4941], ["O", 0.9472, 0.0222, 0.7015], ["O", 0.8848, 0.3984, 0.9777], ["O", 0.5823, 0.0035, 0.4725], ["O", 0.4449, 0.4945, 0.9224], ["Hf", 0.0799, 0.714, 0.9079], ["Hf", 0.0868, 0.9755, 0.7462], ["Hf", 0.9978, 0.8496, 0.8286], ["O", 0.7247, 0.512, 0.888], ["O", 0.7507, 0.834, 0.4742], ["O", 0.4622, 0.1713, 0.9494], ["Hf", 0.3645, 0.3216, 0.5115], ["O", 0.9781, 0.1765, 0.5529], ["O", 0.5211, 0.2562, 0.5224], ["Ta", 0.8213, 0.6626, 0.6856], ["O", 0.6145, 0.6367, 0.4551], ["O", 0.2895, 0.2613, 0.896], ["O", 0.6545, 0.9356, 0.8621], ["O", 0.855, 0.9367, 0.6128], ["Ta", 0.835, 0.6241, 0.8668], ["O", 0.4098, 0.0125, 0.6455], ["O", 0.5586, 0.406, 0.8467], ["O", 0.9118, 0.3163, 0.759], ["O", 0.3792, 0.8853, 0.4504], ["O", 0.4494, 0.0155, 0.5604], ["O", 0.6756, 0.5515, 0.9672], ["O", 0.0692, 0.8077, 0.6178], ["O", 0.9418, 0.5718, 0.6637], ["O", 0.1281, 0.6399, 0.9789], ["O", 0.1225, 0.1296, 0.4511], ["Ta", 0.6752, 0.215, 0.6449], ["O", 0.4416, 0.4967, 0.4872], ["Ta", 0.4216, 0.8997, 0.5995], ["O", 0.8794, 0.9756, 0.8507], ["Hf", 0.5764, 0.1403, 0.561], ["O", 0.9571, 0.5691, 0.9079], ["O", 0.4535, 0.8264, 0.7246], ["O", 0.9908, 0.5392, 0.5883], ["Hf", 0.5831, 0.7991, 0.8251], ["O", 0.6557, 0.1396, 0.9913], ["O", 0.2105, 0.6081, 0.8893], ["O", 0.3152, 0.3096, 0.709], ["O", 0.2118, 0.4361, 0.9541], ["O", 0.3398, 0.0068, 0.8797], ["Hf", 0.8009, 0.9146, 0.7357], ["Hf", 0.7325, 0.3663, 0.8468], ["O", 0.7583, 0.7141, 0.8213], ["Ta", 0.3301, 0.1226, 0.9193], ["O", 0.1429, 0.9281, 0.6851], ["Hf", 0.137, 0.1896, 0.5799], ["O", 0.4099, 0.2934, 0.7845], ["O", 0.7247, 0.2307, 0.5846], ["O", 0.0362, 0.2518, 0.9498], ["O", 0.6789, 0.9196, 0.7824], ["Ta", 0.4597, 0.4337, 0.8021], ["O", 0.1091, 0.361, 0.5894], ["Ta", 0.3837, 0.7065, 0.7593], ["O", 0.1085, 0.1519, 0.7459], ["O", 0.982, 0.337, 0.6849]]}, "definitions": "The barrier for holes is the channel's valence edge less the insulator's, and that for electrons is the insulator's conduction edge less the channel's. By our own rule, the glass's valence edge passes over one filled level for every 20 anions, which in oxides usually puts it 0.2 to 0.7 eV under the highest, and with nitrogen can put it further. Its conduction edge passes over up to as many empty levels that are spread over fewer than ten atoms.", "run_times": ["r²SCAN and HSE06 on the channel's crystal in our DFT code (8 atoms): 44 s on 16 vCPUs (Intel Xeon).", "melt, quench and vibrations of the glass with PET-MAD, 6 runs (104 atoms): 1,465 to 3,469 s each on 4 vCPUs (AMD EPYC, Intel Xeon).", "r²SCAN relaxation of the glass in our DFT code, 6 runs (104 atoms): 164 to 480 s each on 16 vCPUs (AMD EPYC).", "levels of the glass in our DFT code, once with HSE06 and twice with dielectric-dependent PBE0, 6 runs (104 atoms): 425 to 805 s each on 16 vCPUs (AMD EPYC, Intel Xeon).", "melt and quench of the insulator on the channel with PET-MAD, 10 runs (230 atoms): 439 to 1,492 s each on 16 vCPUs (AMD EPYC, Intel Xeon).", "r²SCAN relaxation of the stack in our DFT code, 10 runs (230 atoms): 470 to 697 s each on 16 vCPUs (AMD EPYC, Intel Xeon)."]}